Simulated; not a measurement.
{"formula": "La4Ru2Pt", "space_group": "Cc", "property": "plasma frequency and Fermi velocity", "method": {"name": "r²SCAN", "program": "The DFT code and BoltzTraP2 26.3.1", "known_error": "In our tests on 28 metals, its plasma frequencies missed the measured ones by 13% in the median and were mostly too high, most of all in the magnets Fe and FeSn, at 1.7 and 2.6 times the measured."}, "notes": ["BoltzTraP2 interpolated the bands from 1208 irreducible k-points. The sums over the Fermi surface are at 300 K, without spin–orbit coupling. The plasma frequency is Drude's, unscreened. All electrons are taken to have one mean free path λ, which isn't calculated. Correlations that make electrons heavier are left out."], "structure": {"cell": {"a": 8.782, "b": 12.949, "c": 7.836, "beta": 124.11}, "sites": [["La", "4a", 0, 0.0085, 0], ["La", "4a", 0.0493, 0.434, 0.8994], ["La", "4a", 0.1593, 0.2432, 0.2961], ["La", "4a", 0.294, 0.1867, 0.8831], ["Ru", "4a", 0.3257, 0.0817, 0.4977], ["Ru", "4a", 0.4638, 0.3395, 0.2672], ["Pt", "4a", 0.2336, 0.3762, 0.6424]], "relaxed_in": "r²SCAN", "starting_structure": "a calculated one from the Alexandria database"}, "values": {"plasma_frequency_eV": 1.49, "rms_fermi_velocity_1e5_m_per_s": 1.97, "resistivity_times_mean_free_path_1e-16_ohm_m2": 47.1, "lowest_plasma_frequency_eV": 1.39, "highest_plasma_frequency_eV": 1.61, "resistivity_times_mean_free_path_along_best_axis_1e-16_ohm_m2": 40.9, "resistivity_times_mean_free_path_along_worst_axis_1e-16_ohm_m2": 54.5}, "ground_state": {"method": "r²SCAN", "program": "dft", "energy_above_hull_meV_per_atom": 43, "magnetic_order": "none"}, "notes_on_the_results": {"notes": ["The plasma frequency is 1.61 eV at 5° from c, 1.46 along b and 1.39 at 5° from the normal to the bc plane, with a root mean square of 1.49. On their own k-mesh, these sums have 0.57 states per eV and atom at the Fermi level.", "The resistivity times λ is 40.9 × 10⁻¹⁶ Ω m² at 2° from c, 47.7 along b and 54.5 at 2° from the normal to the bc plane, with a harmonic mean of 47.1."]}, "run_times": {"this_property": ["r²SCAN single point with band energies, 8 runs (14 atoms, 108 k-points): from 29 s (bands at 63 k-points) to 2.2 min (bands at 438 k-points) on 16 vCPUs, summing to 10 min.", "BoltzTraP2, band interpolation and Boltzmann transport, 4 runs (14 atoms, 6 bands): from 3 s (63 irreducible k-points) to 13 s (1,208 irreducible k-points) on 4 vCPUs (Intel Xeon), summing to 23 s.", "Together these used 2.7 vCPU-hours."]}}